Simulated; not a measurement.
{"fragment": "SiH2CH3", "formula": "SiCH5", "covered_by": "CO*, 6 in the cell, or 6.2 a nm²", "face": "CsCl-type RuSi(110)", "about": "Part of a network of reactions for the thermal atomic layer deposition of RuSi on itself. The slab was cut from the crystal at rev-vdW-DF2's lattice (a = 2.931 Å), and is 6.3 Å thick, with its lowest 50% of atoms held and Ru and Si outermost. In rev-vdW-DF2 it had the lowest surface energy of 8 endings of 5 low-index faces that aren't polar, each in its smallest cell, at chemical potentials midway between those of the film's equilibria with its two neighbouring solids. In rev-vdW-DF2's tests of this slab with Cl, CO and an adatom, a finer k-mesh than the energies' moved an energy of adsorption by up to 0.03 eV (1.5%), a wider cell (where the site was the same) by 0.02 eV (1.1%), and more held layers by 0.04 eV (2.2%), where the percentages are of those energies' mean size. The film is taken to be this form of the crystal, though it may grow in another, or be amorphous.", "method": "Plane-wave PAW DFT in our DFT code. rev-vdW-DF2 made the structures and vibrations, from starts that learned potentials proposed, and r²SCAN+rVV10, optB88-vdW and RPBE are single points on those structures. optB88-vdW is close kin to rev-vdW-DF2, so their agreement shows little. RPBE has no dispersion, so it binds large fragments too weakly, to the slab and to each other. A star marks what is adsorbed. Energies are electronic, with no zero-point energy unless they say so. PET-MAD ran with D3 dispersion. The slab is Ru32Si32, with its lowest 32 atoms held, in a cell of 0.97 nm² by 22.5 Å, with a dipole correction. Its k-mesh is 2×2 shifted for structures and 3×3 for energies, which are extrapolated from a Gaussian smearing of 0.2 eV. Each energy had a search for lower electronic states. rev-vdW-DF2's also tested for a magnet, and the other methods have spin only where it found one. In a bond or a structure the slab's atoms are marked (s) and the layer's (l), and z is from the slab's highest atom under the layer alone. Atoms count as bonded within 1.22 times the sum of their covalent radii plus 0.1 Å, and hollows of different stacking aren't told apart. Wavenumbers are with the slab held still, so by the reduced mass the stretch of a bond to one of its atoms is too low, by up to about half where that atom is much the lighter. The layer is held still too, so the stretch of a heavy atom's bond to one of its light atoms can be several times too low. The layer's copies are spectators, and whatever the equation names is added to them. Every structure has that same count, which stay whole on the slab but are arranged anew, and its energy is taken against the layer alone, as its own search arranged it, which needn't be the lowest way. What is added can squeeze the spectators into the rest of a small cell, which can cost more than on a wide face at this coverage. Only a metal atom that is added, bare or in a complex, may bond to spectators, and not if one of its ligands is their like. Any other bond to one counts as another species, and so as another step. Whether such a layer would form, or last at a process's temperature, isn't tested here.", "the_layer_alone_in_rev-vdW-DF2": {"copies_by_their_bonds": {"C to 1 Ru": 6}}, "known_errors": ["Against 9 binding energies of H, O and small molecules on Ru, Rh and Ir, derived from measurements, the mean absolute error was 0.33 eV (29% of the mean size) in rev-vdW-DF2, 0.49 (43%) in r²SCAN+rVV10, 0.33 (29%) in optB88-vdW and 0.29 (25%) in RPBE. In rev-vdW-DF2, all of them were too strong. RPBE's error is mostly that of NH₃ and two alkanes, which it binds too weakly or not at all. In rev-vdW-DF2, 7 differences between them of over 0.2 eV (0.61 on average) were 25% off, and 100% had the right sign. So rev-vdW-DF2 missed our pass mark (0.2 eV and 25%, with differences under 50% off and 85% right in sign). Trends between faces are barely tested. No measured case had a halogen, a precursor or a large ligand, or was on Mo or a compound.", "That check is of clean faces. Among spectators only two values were checked, water's binding among O on Ru and CO's barrier to burning among O on Rh (with 0.44 of a layer, against the measured 0.5), and the mean absolute error was 0.18 eV (20% of the mean size) in rev-vdW-DF2, 0.33 (37%) in r²SCAN+rVV10, 0.18 (21%) in optB88-vdW and 0.27 (30%) in RPBE. These are too few for a pass.", "A lower arrangement may exist. A fragment that is no step's reactant has seldom had such a start.", "Of 161 random states and tops on covered faces, a search twice as long from another seed found one lower by over 0.1 eV for 29 (18%), by 1.12 eV at most, and only a higher one for 25. It found one for 1 of the 2 that had none.", "In 14 random cases with no spin in the narrower cells, VASP's r²SCAN+rVV10 gave the saddles' heights over their two ends within 0.008 eV of this program's on average (1.0% of their mean size), and 0.04 eV at worst."], "search": "The learned potential PET-MAD relaxed 72 starts, and then 32 changes to the lowest. Some were set aside, as it bonded to a spectator (19 starts); it broke up (8 starts). Another learned potential relaxed the lowest again. DFT relaxed 3 of the proposed structures.", "reaction": "CH4(g) + SiH4(g) → SiH2CH3* + 1.5 H2(g)", "its_energy_eV": {"covered": {"rev-vdW-DF2": -0.9, "r²SCAN+rVV10": -1.09, "optB88-vdW": -0.8, "RPBE": 0.19, "range": "1.28 eV, 172% of their mean size (0.29 eV without RPBE)", "signs": "differ, but only by RPBE's"}, "clean": {"rev-vdW-DF2": -1.16, "r²SCAN+rVV10": -1.26, "optB88-vdW": -1.04, "RPBE": -0.43}}, "rise_from_the_clean_face_eV": {"rev-vdW-DF2": 0.26, "r²SCAN+rVV10": 0.16, "optB88-vdW": 0.24, "RPBE": 0.62, "range": "0.46 eV, 144% of their mean size (0.10 eV without RPBE)", "signs": "agree"}, "in_rev-vdW-DF2": {"bonded": "Si to 2 Ru and 1 Si; H to 1 Ru", "bonded_on_the_clean_face": "Si to 2 Ru; H to 1 Ru", "bonds_to_the_slab_Å": {"Si5–Ru(s)": [2.42, 2.69], "Si5–Si(s)": [2.86], "H7–Ru(s)": [1.78]}, "own_bonds_Å": {"C1–H2": 1.1, "C1–H3": 1.1, "C1–H4": 1.1, "C1–Si5": 1.88, "Si5–H6": 1.5, "Si5–H7": 1.67}, "bader_charge_e": 0.18, "bader_charges_e": {"C1": -0.7, "H2": 0.04, "H3": 0.02, "H4": 0.04, "Si5": 1.94, "H6": -0.65, "H7": -0.5}, "work_function_eV": {"the_layer_alone": 5.67, "with_it": 5.33}, "wavenumbers_cm-1": "83 107 141 166 196 275 427 661 666 695 746 892 1228 1309 1392 1400 1420 2074 2945 3018 3045", "to_the_nearest_spectators_Å": ["H7–C(l) 2.89", "H3–C(l) 2.91", "H3–C(l) 2.93"], "structure_Å": "C1 0.00 0.00 3.31; H2 0.54 0.88 3.70; H3 0.75 -0.72 2.95; H4 -0.56 -0.46 4.14; Si5 -1.18 0.56 1.95; H6 -2.31 1.27 2.64; H7 -1.99 -0.87 1.66; Si(s) -2.82 1.60 -0.15; Ru(s) -2.00 -0.95 -0.12; Ru(s) -0.38 1.37 -0.19; C(l) -3.62 -3.24 1.90; C(l) 3.43 -0.92 1.84; C(l) 1.65 -3.29 1.86"}, "run_times": ["a search for a fragment's layers with the learned potential PET-MAD (92 atoms): 1,372 s on 16 vCPUs (AMD EPYC).", "anneals by molecular dynamics, and relaxations with a learned potential, and not DFT (76 atoms): 104 s on one shared H100.", "relaxations with a learned potential, and not DFT, 2 runs (76 to 83 atoms): 1 s each on one shared H100.", "rev-vdW-DF2 relaxation of a slab in our DFT code, 8 runs (76 to 83 atoms): 76 to 137 s each on 16 vCPUs (AMD EPYC, Intel Xeon).", "rev-vdW-DF2 single point on a slab in our DFT code, with a search for lower electronic states, 3 runs (76 to 83 atoms): 23 to 244 s each on 16 vCPUs (AMD EPYC).", "a search for a fragment's poses with the learned potential PET-MAD (71 atoms): 191 s on 16 vCPUs (AMD EPYC).", "a search for a fragment's poses among spectators with the learned potential PET-MAD (83 atoms): 377 s on 16 vCPUs (Intel Xeon).", "r²SCAN+rVV10 single point on a slab in our DFT code, with a search for lower electronic states, 2 runs (76 to 83 atoms): 113 to 132 s each on 16 vCPUs (AMD EPYC, Intel Xeon).", "optB88-vdW single point on a slab in our DFT code, with a search for lower electronic states, 2 runs (76 to 83 atoms): 42 to 53 s each on 16 vCPUs (AMD EPYC, Intel Xeon).", "RPBE single point on a slab in our DFT code, with a search for lower electronic states, 2 runs (76 to 83 atoms): 26 to 30 s each on 16 vCPUs (AMD EPYC, Intel Xeon).", "rev-vdW-DF2 force constants of an adsorbate by finite differences in our DFT code, 2 runs (83 atoms): 208 to 293 s each on 16 vCPUs (Intel Xeon)."]}